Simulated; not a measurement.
{"formula": "Pu3Br3Cl5", "space_group": "P-62m", "property": "effective masses", "method": {"name": "r²SCAN+rVV10 without spin–orbit coupling or phonons, as the bare bands' conductivity masses, averaged over each edge's carriers at 300 K", "program": "The DFT code and BoltzTraP2 26.3.1", "known_error": "Our tests don't cover masses that fail their checks, or that are from a gap under 0.1 eV."}, "notes": ["Carrier masses, by BoltzTraP2 on the DFT code's bands in r²SCAN+rVV10 without spin–orbit coupling, whose gap is 0.05 eV. They are averaged over the carriers in all of a band edge's valleys at 300 K, with one relaxation time. The figures in these notes are only a guide, and aren't given as values.", "Values are capped at 50 mₑ. A heavier mass is only rough, and the interpolation's noise can make it far too light.", "In reality an actinide's 5f bands are much changed by spin–orbit coupling and by correlation, which are left out, so the figures for any edge that is made of them are only a rough guide.", "The remaining notes are on the crystal's structure and ground state.", "A partly filled 5f shell has several states in r²SCAN, and a calculation can end in one that is up to 0.1 eV per atom above the lowest, with another gap and another ranking of the magnetic orders. In our tests, r²SCAN's volumes for metals with moments on plutonium ran from 6% too small to 10% too large. In our tests, r²SCAN put plutonium's dihalides, Pu₂Cl₅ and Pu₂Br₅ 50 to 150 meV per atom below mixtures of the metal and the trihalide. That is doubtful, since a study of the phase diagram of Pu and PuCl₃ found no lower chloride (Los Alamos report LADC-5728).", "The ground state's moments on plutonium are the spins alone, without the orbital moments that spin–orbit coupling brings. The real moments on plutonium, and their order, may be quite different, and in many such metals they vanish.", "r²SCAN puts the filled 5f levels of plutonium too high and the empty ones too low, so the real gap may be much wider than r²SCAN's, as it was by 1.5 to 2 eV in our tests of three dioxides.", "r²SCAN+rVV10 can choose the wrong magnetic order, or give one to a crystal that really has none."], "caution": "Some of these results are doubtful; see the notes after them.", "values": {"electron_mass_mₑ": null, "hole_mass_mₑ": null}, "structure": {"cell": {"a": 8.726, "c": 5.719}, "sites": [["Pu", "3f", 0.3617, 0, 0], ["Br", "3g", 0.3922, 0, 0.5], ["Cl", "2c", "1/3", "2/3", 0], ["Cl", "3f", 0.7375, 0, 0]], "relaxed_in": "r²SCAN+rVV10", "starting_structure": "a calculated one from the Alexandria database"}, "ground_state": {"method": "r²SCAN+rVV10", "program": "dft", "energy_above_hull_meV_per_atom": 93, "magnetic_order": "antiferromagnetic"}, "notes_on_the_results": {"notes": ["Electrons: 70 mₑ in the ab plane and over 14000 along c, with a harmonic mean of 100. Their density-of-states mass, with all bands and valleys, is 25.1 mₑ. At the edge's own wavevector, the next band of its spin lies 0.02 eV higher. Among the states within 0.1 eV of the edge, that vertical distance falls to zero.", "Holes: 8.92 mₑ in the ab plane and over 100000 along c, with a harmonic mean of 13.4. Their density-of-states mass, with all bands and valleys, is 8.10 mₑ. At the edge's own wavevector, the next band of its spin lies 0.73 eV lower. Among the states within 0.1 eV of the edge, that vertical distance falls to about 0.64 eV.", "The magnetic cell is twice as large as the crystal's primitive cell. That folds the bands, so the next band can be the same one, brought from another wavevector.", "With a gap under 0.1 eV the masses are unsure, since a slight error in the levels could close it, or change a light mass greatly."]}, "run_times": {"this_property": ["r²SCAN+rVV10 single point with band energies, 5 runs (22 atoms, 180 k-points, spin-polarised): from 2.3 min (bands at 15 k-points) to 14 min (bands at 320 k-points) on 16 vCPUs, summing to 29 min.", "BoltzTraP2, band interpolation and Boltzmann transport (22 atoms, 12 bands, 15 irreducible k-points): 3 s on 4 vCPUs (AMD EPYC).", "Together these used 7.8 vCPU-hours."]}}